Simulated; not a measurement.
{"title": "A matched pair for the selective deposition of Mo: Mo(NMe₂)₄, with Hacac as the inhibitor, on Mo(110) and on SiO₂", "precursor": "Mo(NMe₂)₄ [tetrakis(dimethylamido)molybdenum]", "inhibitor": "Hacac [acetylacetone (enol)]", "co-reactant": "H₂ [hydrogen]", "series": ["Selective deposition: each precursor, after Hacac [acetylacetone (enol)], on two surfaces. The first is bare Mo(110), and the second is amorphous SiO₂ with 4.1 OH per nm²", "Selective deposition: Mo(NMe₂)₄ [tetrakis(dimethylamido)molybdenum], after each inhibitor, on two surfaces. The first is bare Mo(110), and the second is amorphous SiO₂ with 4.1 OH per nm²"], "method": "Plane-wave PAW DFT, on periodic slabs. Learned potentials quenched any glass and proposed the poses and paths, and r²SCAN+rVV10 refined the lowest, so it gives the structures, bond lengths and charges. The other functionals' energies are single points on those structures, with hybrids only where the slab has a gap. A lower pose or path may exist, and only a few sorts of first reaction were searched. On a layer those were up to three sorts at what is left of the surface, and one attack on the inhibitor.", "known_errors": "Such calculations failed our test of whether they predict a measured selectivity. A kinetic rule, which we fixed beforehand, turned their energies into a call of growth on one surface, on the other, or with no selectivity. It was right for 22 of 50 published cases (44%), where always saying “no selectivity” is right for 25. Of the 25 selective cases it got 6 and had 3 backwards, and it called 9 of the other 25 selective. Where all the functionals agreed it was right for 19 of 38. On 24 further cases it got 11, as does that same guess. This tests the slabs, the energies and that rule together, and says nothing of any one energy's accuracy. The simpler comparisons of rates that are given here weren't tested themselves, and neither they nor the methods' agreement should be read as a forecast of whether or where a film grows. Each surface is one small, ideal patch, which is taken to stay as it is. A rate is that of the most reactive site that was found, however scarce, so a face with few such sites can seem as reactive as one with many. Steps, grain boundaries, dirt, later reactions, the precursor's decomposition in the gas and the growth of nuclei are left out, so a ratio of first steps' rates isn't a film's selectivity. This method's transition states missed our check against measurements: r²SCAN+rVV10 put 18 of 19, mostly of small molecules on silicon and metals, lower against the gas than experiments do, and was off by 0.38 eV on average (76% of their mean size, or 3.7 decades in a rate at 250 °C), and rev-vdW-DF2 by 0.30 eV (59%). A second check judged r²SCAN+rVV10's mean errors by pass marks that we fixed beforehand. Its measurements are mostly of small molecules, and its desorptions mostly of weakly bound ones, near 200 K. The 55 free-energy barriers to desorption from metals were 22% off, mostly too high, which passes, but is no better than guessing one value for all (rev-vdW-DF2 was 30% off, mostly too low, and misses). Without Au and Ag r²SCAN+rVV10's error is 32%, which would miss. The 31 on bare oxides and graphite were 18% off, which passes (rev-vdW-DF2 was 29% off, and misses). The 20 prefactors of desorption were 1.5 decades off, mostly too high, which only just passes, but is no better than guessing one value for all. The 16 free-energy barriers to a first reaction on metals were 26% off, mostly too low, which misses (rev-vdW-DF2 was 26% off, mostly too low, and misses). The 14 free-energy barriers to a layer's decomposition on metals were 51% off, mostly too high, which misses, and is no better than guessing one value for all (rev-vdW-DF2 was 50% off, and misses). The worst was four times too high, in a perfect layer that left its fragments no free site, and 3 more layers gave no value. The 10 chances that a precursor reacts at a collision were 4.2 decades off, too high in 8, which misses, and is no better than guessing one value for all (rev-vdW-DF2 was 4.0 decades off, too high in 8, and misses). About half of those references are our estimates from the dose that saturates a face, whereas the calculation is for its best site. The 12 chances that H₂ or CH₄ reacts at a collision with a metal were 1.6 decades off, too high in 12, which passes (rev-vdW-DF2 was 1.0 decades off, too high in 10, and passes). The 43 full layers' densities were 27% off, which misses. On metals the outcome was right for 42 of 43 molecules that react on heating, and 18 of 27 that leave whole, which misses. Another 5 of its slowest cases hadn't ended. No rate was checked for a precursor of Mo, Ru or Hf, on a native oxide, or for any precursor on a layer. The SiO₂ slab isn't in its lowest form. The values here count from the slab as it was prepared, unless they say otherwise.", "definitions": "Energies are electronic ones, in eV, with no zero-point term. A binding energy, a top and a reaction energy count from the surface and the molecule apart, and are negative where they lie lower. A reaction's top is its highest saddle, or what stands in for one, and its products may lie higher still. Its barrier is that top above the whole molecule's bound state, as it's given. No barrier was searched between that state and the gas or a path's start, so the desorption barrier is taken as the binding's size. A reaction's values are those of the site where its path was followed, and its product may lie lower at another. A table of the fastest reaction's rates takes each method's own fastest at each temperature. But on a layer each reaction's way in from the gas was followed too, and gives the top where it's the harder step. A layer's loss counts from the intact layer, with any co-reactant apart. It's that of one of the better-held molecules, so a weaker one may go sooner, and the last ones later. A method that has no value for it is given r²SCAN+rVV10's in the fates. Those and the uptakes are a freshly dosed layer's, before any co-reactant. A star marks what is bound to the surface, and ·H a molecule or ligand that has taken up a hydrogen.", "rates": {"about": "Rates are by transition-state theory, from each named method's energies on r²SCAN+rVV10's structures, with a value for each temperature. The spread is the range of the methods' logarithms. rev-vdW-DF2 and optB88-vdW are close kin, so their agreement shows little. Gases are ideal, with their translation, rigid rotation, symmetry number and spin. Calculated vibrations are r²SCAN+rVV10's harmonic ones, of the whole molecule and of the surface's light atoms that it engages. A small imaginary one counts as real, and any under 50 cm⁻¹ is raised to that. Estimated vibrations come from a rule of ours, which turns a gas's rigid motions into soft vibrations and is fitted to calculated ones, so their prefactors are only typical ones. On 919 calculated states, most of them outside that fit, it misses the free energy's thermal part by 12% on average (about 13-fold in a rate at 280 °C), and by far more with bulky ligands, so it's shifted to match a like calculated state where there is one. For a bulky precursor that is bonded or reacting on an insulator's layer, that shift instead comes from fits of ours to how tightly its structure is held, made on about 4,000 calculated states. With each face left out in turn, they miss those states' thermal part by 5% on average (about threefold in a rate at 250 °C). They're less sure in the most crowded states, and at a top that is no saddle. On a conductor's layer the same fits are used, and are less sure, since they were made on insulators. They're corrected there by half of their mean miss on the clean face, for that precursor or else for others. Every site is taken to cover 0.2 nm², to match the calculated one, to ignore its neighbours and to trap each molecule that strikes it while it's empty. Desorption follows from that by detailed balance. “At once” marks a constant over kT/h, about 10¹³ s⁻¹, where this theory fails and no spread is given. A reaction's rate is how fast an unreacted site is converted for good, if that were its only reaction. A product can fall back until its by-product leaves, or until a further step uses it up, which is assumed to take a second. Only the time that a site spends unreacted is counted, so a rate can exceed that step's. A reaction with no barrier, whose product lies below the bound molecule, is taken straight from the gas, with no wait as that molecule, so its rate is an upper limit. A layer's group that leaves as a molecule counts as lost only once it's in the gas. An H atom that splits off an arriving molecule on a metal is assumed not to return. The rate includes the wait for a molecule, so it can't exceed the collisions, and methods that all reach that limit may still differ on the barrier. Tunnelling, other conformers and a weakly bound molecule's free gliding are left out, so the spread isn't the whole error. These are single steps on an ideal face, and not rates of growth.", "celsius": [150, 250, 350], "pressures_Pa": {"precursor": 10, "inhibitor": 100, "co-reactant": 100}}, "surfaces": {"Mo(110)": {"is": "bare Mo(110)", "work_function_eV": {"r²SCAN+rVV10": 4.74}}, "SiO₂": {"is": "amorphous SiO₂ with 4.1 OH per nm²", "note": "This is one patch of 1.5 nm² of one glass, whose sites differ from each other and from other patches'. It has strained small rings, and hollows about 5 Å deep.", "slab's_band_edges_from_the_vacuum_eV": {"r²SCAN+rVV10": {"highest_filled": -8.15, "lowest_empty": -1.93}, "HSE06-D3(BJ)": {"highest_filled": -9.09, "lowest_empty": -1.75}}}}, "precursor_on_the_clean_surfaces": {"Mo(110)": {"cell": "1.12 nm², 64 atoms before the gas, 3×3 k-points and 510 eV", "doubts": ["Some of these results are doubtful; see the notes after them."], "whole_molecule": {"held_by": "4 bonds between its Mo and the face's Mo and 3 bonds between its N and the face's Mo", "shortest_distances_Å": {"its Mo to the face's Mo": 2.58, "its N to the face's Mo": 2.17}, "its_most_stretched_bond": "Mo–N, by 21%", "bader_charge_of_the_bound_molecule_e": -1.09, "binding_energy_eV": {"r²SCAN+rVV10": -4.32, "rev-vdW-DF2": -3.89, "optB88-vdW": -3.87, "spread": "0.45 eV (10%)"}, "vibrations": "calculated", "desorption": {"log10_prefactor_per_second_at_250_C": 22.2, "log10_rate_constant_per_second": {"r²SCAN+rVV10": [-28.9, -19.1, -12.5], "rev-vdW-DF2": [-23.8, -15.0, -9.1], "optB88-vdW": [-23.6, -14.8, -8.9], "spread": [5.3, 4.3, 3.6]}}}, "fastest_reaction_by_r²SCAN+rVV10_at_250_C": {"equation": "Mo(NMe₂)₄ → C₈H₂₃MoN₄* + H*, by C–H scission", "doubts": ["Some of these results are doubtful; see the notes after them."], "sort": "scission of one of its C–H bonds", "lengths_at_its_top_Å": {"C–H, parting": 1.52}, "bader_charge_of_the_gas's_atoms_at_its_end_e": -1.89, "barrier_eV": {"r²SCAN+rVV10": 0.38, "rev-vdW-DF2": 0.35, "optB88-vdW": 0.45, "spread": "0.10 eV (26%)"}, "top_eV": {"r²SCAN+rVV10": -3.94, "rev-vdW-DF2": -3.54, "optB88-vdW": -3.42, "spread": "0.52 eV (13%)"}, "reaction_energy_eV": {"r²SCAN+rVV10": -5.67, "rev-vdW-DF2": -5.12, "optB88-vdW": -4.99, "spread": "0.68 eV (12%)"}, "vibrations": "calculated and estimated", "log10_prefactor_per_second_at_250_C": 13.0, "notes_on_the_results": {"doubts": ["Its reaction energy is that of a lower form of the product, to which no way was calculated."]}}, "log10_rate_of_the_fastest_reaction_per_site_per_second": {"r²SCAN+rVV10": [4.2, 4.1, 4.1], "rev-vdW-DF2": [4.2, 4.1, 4.1], "optB88-vdW": [4.2, 4.1, 4.1], "spread": [0.0, 0.0, 0.0]}, "other_reactions": [{"equation": "Mo(NMe₂)₄ → Mo(NMe₂)₃* + NMe₂*", "doubts": ["Some of these results are doubtful; see the notes after them."], "r²SCAN+rVV10": {"reaction_energy_eV": -5.16}, "notes_on_the_results": {"doubts": ["One of its bonds parts where no saddle was located, so its saddle is that of another stage."]}}], "notes_on_the_results": {"doubts": ["The bound molecule has a bond far longer than in the gas (Mo–N, by 21%), so it's only loosely called whole."]}}, "SiO₂": {"cell": "1.45 nm², 101 atoms before the gas, 1×1 k-points and 540 eV", "whole_molecule": {"held_by": "2 hydrogen bonds between its N and the face's H", "shortest_distances_Å": {"its N to the face's H": 1.6}, "bader_charge_of_the_bound_molecule_e": 0.19, "binding_energy_eV": {"r²SCAN+rVV10": -1.38, "rev-vdW-DF2": -1.27, "optB88-vdW": -1.58, "HSE06-D3(BJ)": -1.42, "ωB97M-V": -1.3, "spread": "0.31 eV (22%)"}, "vibrations": "calculated", "desorption": {"log10_prefactor_per_second_at_250_C": 19.6, "log10_rate_constant_per_second": {"r²SCAN+rVV10": [4.1, 7.1, 9.1], "rev-vdW-DF2": [5.4, 8.1, 10.0], "optB88-vdW": [1.8, 5.2, 7.5], "HSE06-D3(BJ)": [3.7, 6.7, 8.8], "ωB97M-V": [5.1, 7.9, 9.8], "spread": [3.6, 2.9, 2.5]}}}, "fastest_reaction_by_r²SCAN+rVV10_at_250_C": {"equation": "O–H* + Mo(NMe₂)₄ → O–Mo(NMe₂)₃* + HNMe₂", "doubts": ["Some of these results are doubtful; see the notes after them."], "sort": "exchange of its NMe₂ with the face's O–H", "reaction_energy_with_the_by_product_in_the_gas_eV": {"r²SCAN+rVV10": -1.19, "rev-vdW-DF2": -1.06, "optB88-vdW": -1.35, "HSE06-D3(BJ)": -1.28, "ωB97M-V": -1.29, "spread": "0.29 eV (24%)"}, "desorption_barrier_of_the_by_product_eV": {"r²SCAN+rVV10": 0.58, "rev-vdW-DF2": 0.45, "optB88-vdW": 0.6, "HSE06-D3(BJ)": 0.39, "ωB97M-V": 0.6, "spread": "0.21 eV (36%)"}, "vibrations": "calculated", "notes_on_the_results": {"doubts": ["No barrier was found on the path to its product, so its rate is an upper limit."]}}, "log10_rate_of_the_fastest_reaction_per_site_per_second": {"r²SCAN+rVV10": [4.2, 4.1, 4.1], "rev-vdW-DF2": [4.2, 4.1, 4.1], "optB88-vdW": [4.2, 4.1, 4.1], "HSE06-D3(BJ)": [4.2, 4.1, 4.1], "ωB97M-V": [4.2, 4.1, 4.1], "spread": [0.0, 0.0, 0.0]}}}, "inhibitor_on_the_clean_surfaces": {"Mo(110)": {"cell": "1.12 nm², 64 atoms before the gas, 3×3 k-points and 540 eV", "whole_molecule": {"held_by": "2 bonds between its O and the face's Mo and 6 bonds between its C and the face's Mo", "shortest_distances_Å": {"its O to the face's Mo": 2.04, "its C to the face's Mo": 2.22}, "its_most_stretched_bond": "C–O, by 10%", "bader_charge_of_the_bound_molecule_e": -1.25, "binding_energy_eV": {"r²SCAN+rVV10": -2.92, "rev-vdW-DF2": -2.55, "optB88-vdW": -2.43, "spread": "0.49 eV (17%)"}, "vibrations": "calculated", "desorption": {"log10_prefactor_per_second_at_250_C": 20.3, "log10_rate_constant_per_second": {"r²SCAN+rVV10": [-14.8, -8.1, -3.6], "rev-vdW-DF2": [-10.4, -4.5, -0.5], "optB88-vdW": [-9.0, -3.3, 0.4], "spread": [5.8, 4.8, 4.0]}}}, "fastest_reaction_by_r²SCAN+rVV10_at_250_C": {"equation": "Hacac → C₅H₇O₂* + H*, by C–H scission", "doubts": ["Some of these results are doubtful; see the notes after them."], "sort": "scission of one of its C–H bonds", "lengths_at_its_top_Å": {"C–H, parting": 1.49}, "bader_charge_of_the_gas's_atoms_at_its_end_e": -1.76, "barrier_eV": {"r²SCAN+rVV10": 0.21, "rev-vdW-DF2": 0.19, "optB88-vdW": 0.23, "spread": "0.04 eV (19%)"}, "top_eV": {"r²SCAN+rVV10": -2.71, "rev-vdW-DF2": -2.35, "optB88-vdW": -2.2, "spread": "0.51 eV (19%)"}, "vibrations": "calculated", "log10_prefactor_per_second_at_250_C": 13.2, "notes_on_the_results": {"doubts": ["Its reaction energy is that of a lower form of the product, to which no way was calculated."]}}, "log10_rate_of_the_fastest_reaction_per_site_per_second": {"r²SCAN+rVV10": [5.4, 5.4, 5.3], "rev-vdW-DF2": [5.4, 5.4, 5.3], "optB88-vdW": [5.4, 5.4, 5.3], "spread": [0.0, 0.0, 0.0]}, "other_reactions": [{"equation": "Hacac → acac* + H*, by O–H scission"}]}, "SiO₂": {"cell": "1.45 nm², 101 atoms before the gas, 1×1 k-points and 540 eV", "whole_molecule": {"held_by": "1 hydrogen bond between its O and the face's H", "shortest_distances_Å": {"its O to the face's H": 1.67}, "bader_charge_of_the_bound_molecule_e": 0.05, "binding_energy_eV": {"r²SCAN+rVV10": -1.15, "rev-vdW-DF2": -1.07, "optB88-vdW": -1.32, "HSE06-D3(BJ)": -1.18, "ωB97M-V": -1.15, "spread": "0.25 eV (22%)"}, "vibrations": "calculated", "desorption": {"log10_prefactor_per_second_at_250_C": 18.1, "log10_rate_constant_per_second": {"r²SCAN+rVV10": [5.5, 7.9, 9.5], "rev-vdW-DF2": [6.5, 8.7, 10.2], "optB88-vdW": [3.5, 6.3, 8.2], "HSE06-D3(BJ)": [5.1, 7.6, 9.3], "ωB97M-V": [5.5, 7.9, 9.6], "spread": [3.0, 2.4, 2.0]}}}, "fastest_reaction_by_r²SCAN+rVV10_at_250_C": {"equation": "OH* + Hacac → acac* + H₂O", "doubts": ["Some of these results are doubtful; see the notes after them."], "sort": "condensation of its O–H with the face's O–H group", "lengths_at_its_top_Å": {"O–H, parting": 1.37, "Si–O, parting": 1.82, "H–O, forming": 1.07, "Si–O, forming": 1.77}, "barrier_eV": {"r²SCAN+rVV10": 1.35, "rev-vdW-DF2": 1.36, "optB88-vdW": 1.5, "HSE06-D3(BJ)": 1.45, "ωB97M-V": 1.43, "spread": "0.15 eV (11%)"}, "top_eV": {"r²SCAN+rVV10": 0.2, "rev-vdW-DF2": 0.3, "optB88-vdW": 0.18, "HSE06-D3(BJ)": 0.27, "ωB97M-V": 0.28, "spread": "0.12 eV (60%)"}, "desorption_barrier_of_the_by_product_eV": {"r²SCAN+rVV10": 0.53, "rev-vdW-DF2": 0.36, "optB88-vdW": 0.45, "HSE06-D3(BJ)": 0.33, "ωB97M-V": 0.49, "spread": "0.20 eV (38%)"}, "vibrations": "calculated", "log10_prefactor_per_second_at_250_C": 11.8, "notes_on_the_results": {"doubts": ["A stretch of its way has no located saddle, and a higher one may lie there."]}}, "log10_rate_of_the_fastest_reaction_per_site_per_second": {"r²SCAN+rVV10": [-4.3, -3.6, -3.2], "rev-vdW-DF2": [-5.4, -4.6, -4.0], "optB88-vdW": [-4.3, -3.5, -3.0], "HSE06-D3(BJ)": [-4.3, -4.2, -3.7], "ωB97M-V": [-4.2, -4.0, -3.8], "spread": [1.2, 1.1, 1.0]}, "other_reactions": [{"equation": "Hacac → acac* + H*, by O–H scission, opening one of the face's Si–O bonds", "notes_on_the_results": {"doubts": ["At 250 °C its product mostly falls back."]}}]}}, "inhibitor_layers": {"Mo(110)": {"form": "a layer of C₅H₇O₂ from Hacac, held by C–Mo and O–Mo bonds (Hacac → C₅H₇O₂* + ½ H₂)", "height_Å": 4.3, "bonds_to_the_face": {"C–Mo": {"for_each_molecule": 4.0, "mean_Å": 2.37}, "O–Mo": {"for_each_molecule": 4.6, "mean_Å": 2.19}}, "share_of_the_face_hidden_from_above": 0.97, "widest_opening_from_above_Å": 0.9, "widest_opening_with_one_missing_Å": 2.8, "energy_of_adding_the_first_eV": {"r²SCAN+rVV10": -3.29, "rev-vdW-DF2": -3.01, "optB88-vdW": -2.99, "spread": "0.30 eV (9%)"}, "loss_by_H₂": {"equation": "C₅H₇O₂* + H₂ → Hacac + H*", "doubts": ["Some of these results are doubtful; see the notes after them."], "reaction_energy_with_the_by_product_in_the_gas_eV": {"r²SCAN+rVV10": 1.3, "rev-vdW-DF2": 1.06, "optB88-vdW": 1.21, "spread": "0.24 eV (18%)"}, "vibrations": "calculated", "log10_rate_per_molecule_per_second": {"r²SCAN+rVV10": [-5.8, -3.1, -1.9], "rev-vdW-DF2": [-5.5, -3.8, -2.6], "optB88-vdW": [-6.2, -4.4, -3.1], "spread": [0.7, 1.3, 1.2]}, "notes_on_the_results": {"doubts": ["The layer is crowded, in that its weakest molecule gains 2.1 eV less than a lone one in r²SCAN+rVV10. Any one molecule's loss can relieve that, so a fast loss may only thin the layer."]}}}, "SiO₂": {"doubts": ["Some of these results are doubtful; see the notes after them."], "molecules_in_the_cell": 1, "molecules_per_nm2": 0.7, "height_Å": 4.3, "bonds_to_the_face": {"O–Si": {"for_each_molecule": 2.0, "mean_Å": 1.82}}, "hydrogen_bonds": {"the face's O–H to its O": {"for_each_molecule": 1.0, "mean_Å": 1.97}}, "share_of_the_face_hidden_from_above": 0.24, "widest_opening_from_above_Å": 8.0, "face's_protons_left_in_the_cell": {"O–H": 7}, "energy_of_adding_the_first_eV": {"r²SCAN+rVV10": -1.19, "rev-vdW-DF2": -1.0, "optB88-vdW": -1.19, "HSE06-D3(BJ)": -1.16, "ωB97M-V": -1.25, "spread": "0.25 eV (21%)"}, "notes_on_the_results": {"doubts": ["By r²SCAN+rVV10 this form wouldn't be taken up in 100 s at 100 Pa and then stay for a second, between 100 and 300 °C, so the layer may not form.", "The layer that we call full hides 24% of the face, not counting the face's own groups, and has an opening 8.0 Å wide. One more molecule can be added, and only our criterion on its energy stops the layer there."]}}}, "precursor_on_a_full_layer": {"Mo(110)": {"cell": "1.54 nm², with 158 atoms in the slab and its layer, 2×2 k-points and a cutoff of 540 eV", "whole_molecule": {"held_by": "no bond or hydrogen bond, going by distances", "shortest_distances_Å": {"its H to an inhibitor's H": 2.19}, "height_of_its_Mo_above_the_undisturbed_layer's_highest_heavy_atom_Å": 3.5, "bader_charge_of_the_bound_molecule_e": 0.15, "binding_energy_eV": {"r²SCAN+rVV10": -0.73, "rev-vdW-DF2": -0.62, "optB88-vdW": -0.89, "spread": "0.27 eV (37%)"}, "vibrations": "estimated", "desorption": {"log10_prefactor_per_second_at_250_C": 18.6, "log10_rate_constant_per_second": {"r²SCAN+rVV10": [11.3, 12.7, "at once"], "rev-vdW-DF2": [12.6, "at once", "at once"], "optB88-vdW": [9.3, 11.1, 12.3], "spread": [3.3, null, null]}}}, "fastest_reaction_by_r²SCAN+rVV10_at_250_C": {"equation": "Mo(NMe₂)₄ → C₈H₂₃MoN₄* + H*, by C–H scission", "doubts": ["Some of these results are doubtful; see the notes after them."], "sort": "scission of one of its C–H bonds", "lengths_at_its_top_Å": {"C–H, parting": 1.78}, "barrier_eV": {"r²SCAN+rVV10": 2.28, "rev-vdW-DF2": 2.26, "optB88-vdW": 2.24, "spread": "0.04 eV (2%)"}, "top_eV": {"r²SCAN+rVV10": 1.56, "rev-vdW-DF2": 1.65, "optB88-vdW": 1.34, "spread": "0.31 eV (20%)"}, "reaction_energy_eV": {"r²SCAN+rVV10": 0.16, "rev-vdW-DF2": 0.31, "optB88-vdW": 0.09, "spread": "0.22 eV (138%)"}, "vibrations": "estimated", "log10_prefactor_per_second_at_250_C": 12.2, "notes_on_the_results": {"doubts": ["Its saddle wasn't followed down to the reactants and the products.", "Its product has a MoC₈H₂₃N₄ with no bond to the face or the layer. Whether that would stay wasn't calculated."]}}, "log10_rate_of_the_fastest_reaction_per_site_per_second": {"r²SCAN+rVV10": [-20.0, -16.6, -14.4], "rev-vdW-DF2": [-21.0, -17.5, -15.1], "optB88-vdW": [-17.4, -14.6, -12.6], "spread": [3.6, 2.9, 2.5]}}, "SiO₂": "It wasn't calculated, since this layer isn't shown to stay at any of these temperatures, by any of the methods."}, "precursor_on_a_layer_with_one_molecule_missing": {"Mo(110)": {"cell": "1.54 nm², with 144 atoms in the slab and its layer, 2×2 k-points and a cutoff of 540 eV", "whole_molecule": {"held_by": "no bond or hydrogen bond, going by distances", "shortest_distances_Å": {"its H to the face's Mo": 3.12}, "height_of_its_Mo_above_the_undisturbed_layer's_highest_heavy_atom_Å": 3.1, "bader_charge_of_the_bound_molecule_e": 0.26, "binding_energy_eV": {"r²SCAN+rVV10": -0.92, "rev-vdW-DF2": -0.83, "optB88-vdW": -1.13, "spread": "0.30 eV (33%)"}, "vibrations": "estimated", "desorption": {"log10_prefactor_per_second_at_250_C": 18.6, "log10_rate_constant_per_second": {"r²SCAN+rVV10": [9.0, 10.9, 12.1], "rev-vdW-DF2": [10.1, 11.8, 12.8], "optB88-vdW": [6.5, 8.9, 10.4], "spread": [3.6, 2.9, 2.4]}}}, "fastest_reaction_by_r²SCAN+rVV10_at_250_C": {"equation": "Mo(NMe₂)₄ → C₈H₂₃MoN₄* + H*, by C–H scission", "doubts": ["Some of these results are doubtful; see the notes after them."], "sort": "scission of one of its C–H bonds", "lengths_at_its_top_Å": {"C–H, parting": 1.74}, "barrier_eV": {"r²SCAN+rVV10": 0.98, "rev-vdW-DF2": 0.99, "optB88-vdW": 1.04, "spread": "0.06 eV (6%)"}, "top_eV": {"r²SCAN+rVV10": 0.06, "rev-vdW-DF2": 0.16, "optB88-vdW": -0.09, "spread": "0.25 eV"}, "reaction_energy_eV": {"r²SCAN+rVV10": -1.07, "rev-vdW-DF2": -0.78, "optB88-vdW": -0.98, "spread": "0.29 eV (27%)"}, "vibrations": "estimated", "log10_prefactor_per_second_at_250_C": 12.9, "notes_on_the_results": {"doubts": ["By r²SCAN+rVV10 at 250 °C its H could return within a second, so its rate holds only if that H is carried off.", "Its saddle wasn't followed down to the reactants and the products."]}}, "log10_rate_of_the_fastest_reaction_per_site_per_second": {"r²SCAN+rVV10": [-1.5, -1.6, -1.6], "rev-vdW-DF2": [-2.7, -2.6, -2.4], "optB88-vdW": [0.2, -0.2, -0.4], "spread": [2.9, 2.4, 2.0]}, "other_reactions": [{"equation": "[C₅H₇O₂]* + Mo(NMe₂)₄ → NMe₂* + [C₅H₇O₂]Mo(NMe₂)₃*, where the inhibitor's group is in square brackets", "doubts": ["Some of these results are doubtful; see the notes after them."], "notes_on_the_results": {"doubts": ["At 250 °C its product mostly falls back.", "Its saddle wasn't followed down to the reactants and the products.", "The search met a form of the layer that lies 0.16 eV below the one that it was given, and its energies count from that."]}}]}, "SiO₂": "It wasn't calculated, since this layer isn't shown to stay at any of these temperatures, by any of the methods."}, "comparison": {"about": "These are calculated steps on ideal slabs, and no forecast of whether or where a film grows, even where the methods agree. A rule that we built on such steps called 22 of 50 published cases of selective deposition rightly (44%), where always saying “no selectivity” gets 25. What follows comes from the same states as the rates above. The precursor's uptake is how often an empty site gains it for at least a second. Where the bound molecule stays that long, every collision is assumed to count, less any that a calculated saddle before that state turns back. Otherwise it's the collisions times the chance of its likeliest reaction that leaves its central atom there. It has a range where a product can fall back or carry that atom off, or where the whole molecule, if it ignored its neighbours, would fill most sites but leaves within a second, as the further step that uses that state up takes a second or no time. Where r²SCAN+rVV10 has a by-product leave within that second, its calculated exit is the further step, and gives no range. By our own criterion the inhibitor stays where a lone molecule takes the layer's form within 100 s at 100 Pa, and then can't return to the gas within a second. A form that loses an H to a metal, or an acidic one to a bare metallic nitride's N or a metal's adsorbed O (whose hop to the metal is assumed), stays instead unless it's over 0.2 eV uphill in free energy, with that H adsorbed or gone as H₂ at 0.1 Pa, and always where we lack the H's energy. The layer is then taken to be complete, unless heat removes one of its molecules, or takes one over the top of a scission on a metal (other than a β hydrogen's), within a second, which may only thin it, and the precursor then has no rate. Nor has it where a form that wouldn't last crosses such a top, or loses one of two fragments other than H, sooner than it returns to the gas. Otherwise, where no form stays the surface is taken to be clean, though a few molecules may still break there, and where only another form does, whose layer wasn't calculated, the precursor has no rate. A layer is full by our own cut-off on what a further molecule gains, and a missing molecule's site is as it was before the inhibitor came. Further bonds, cross-links and reactions of a molecule's leftover ligands are left out, and only a few sorts of loss were searched. A form that has given off a by-product is assumed not to return, though on a hydroxylated oxide it might, by taking a neighbouring OH's proton.", "the_inhibitor's_fate": {"Mo(110)": {"note": "These leave out its decomposition, which has no calculated rate.", "r²SCAN+rVV10": ["stays unless it decomposes", "stays unless it decomposes", "stays unless it decomposes"], "rev-vdW-DF2": ["stays unless it decomposes", "stays unless it decomposes", "stays unless it decomposes"], "optB88-vdW": ["stays unless it decomposes", "stays unless it decomposes", "stays unless it decomposes"]}, "SiO₂": {"r²SCAN+rVV10": ["reacts too slowly to stay", "doesn't stay", "doesn't stay"], "rev-vdW-DF2": ["reacts too slowly to stay", "doesn't stay", "doesn't stay"], "optB88-vdW": ["reacts too slowly to stay", "doesn't stay", "doesn't stay"], "HSE06-D3(BJ)": ["reacts too slowly to stay", "doesn't stay", "doesn't stay"], "ωB97M-V": ["reacts too slowly to stay", "reacts too slowly to stay", "doesn't stay"]}}, "log10_of_the_precursor's_uptake_on_Mo(110)_over_that_on_SiO₂": {"without the inhibitor": {"r²SCAN+rVV10": [0.0, 0.0, 0.0], "rev-vdW-DF2": [0.0, 0.0, 0.0], "optB88-vdW": [0.0, 0.0, 0.0], "spread": [0.0, 0.0, 0.0]}}, "at_250_C": {"the inhibitor": "By r²SCAN+rVV10, on Mo(110) the inhibitor stays unless it decomposes, and on SiO₂ it doesn't stay. On Mo(110) the layer's form comes from scission of its O–H bond, but a lone molecule mostly reacts by scission of one of its C–H bonds, from which no way to that form was calculated. On Mo(110) no rate is given for the layer's loss by heat. On SiO₂ the inhibitor would react in about 10^3.6 s, so a longer dose or a slightly lower barrier would leave some of it. The film's own surface is like Mo(110), so in this model further doses of the inhibitor would fare on the film as they do there.", "without the inhibitor": "By r²SCAN+rVV10, on Mo(110) the precursor binds by 4.3 eV and stays, and is assumed to be taken up at every collision, which is an upper limit, as any barrier on its way in is left out. On Mo(110) its bound state already has a bond far longer than in the gas, and so is partly reacted. On SiO₂ the precursor is taken up by reacting (O–H* + Mo(NMe₂)₄ → O–Mo(NMe₂)₃* + HNMe₂), at about 10^4 s⁻¹. On SiO₂ DFT didn't search for a barrier on the way to that path's start, so the rate may be too high. Its calculated uptake is within tenfold on the two by all 3 methods. It's over 1 s⁻¹ on both by all 3 methods."}}, "run_times": {"about": "Measured hours of all the calculations that this pair draws on, most of which other records share. A card is a GPU.", "programs": ["dft", "dft", "PET-MAD-S 1.6.0", "simple-dftd3 1.7"], "r²SCAN+rVV10": {"core_hours": 1623.48}, "rev-vdW-DF2": {"core_hours": 219.73}, "optB88-vdW": {"core_hours": 231.04}, "HSE06-D3(BJ)": {"core_hours": 0.24, "card_hours": 0.09}, "ωB97M-V": {"core_hours": 0.57, "card_hours": 0.19}, "searches, and other runs": {"core_hours": 504.32, "card_hours": 0.28}}}